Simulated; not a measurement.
{"formula": "In2Sn3F8", "space_group": "C2/c", "property": "spin–orbit splittings at the band edges", "method": {"name": "r²SCAN with spin–orbit coupling", "program": "dft", "known_error": "In our tests on 11 semiconductors with no atom heavier than tellurium, r²SCAN's split-off energies were typically 5% under the measured ones (in Carrier and Wei, arXiv:cond-mat/0403409), while its gaps are usually too narrow, and its spin splittings have had only one test against measurement (Sakano et al., arXiv:1205.3005)."}, "notes": ["The bands, and so the gap, were made self-consistent with spin–orbit coupling, with no atom moved.", "The crystal has an inversion, which with time reversal keeps every level twofold, so no band's spins are split.", "Coordinates of k are in the reciprocal axes of the conventional cell.", "The remaining notes are on the crystal's structure and ground state.", "The gap of a halide in r²SCAN+rVV10 is typically 25 to 35% too narrow, by our tests."], "caution": "The crystal's structure or ground state is in some doubt; see the notes after the results.", "values": {"r²SCAN_gap_without_the_coupling_eV": 2.94, "r²SCAN_gap_with_the_coupling_eV": 2.92, "valence_top_at": "near k = (0.33, 0, −0.17)", "conduction_bottom_at": "near k = (0.77, 0, 0.23)", "valence_spin_splitting_meV": 0, "valence_spin_splitting_coefficient_α_eV_Å": 0, "conduction_spin_splitting_meV": 0, "conduction_spin_splitting_coefficient_α_eV_Å": 0}, "structure": {"cell": {"a": 12.063, "b": 7.823, "c": 12.432, "beta": 103.98}, "sites": [["In", "8f", 0.2716, 0.1696, 0.3565], ["Sn", "4e", 0, 0.9228, 0.25], ["Sn", "8f", 0.1179, 0.2128, 0.0393], ["F", "8f", 0.0862, 0.0983, 0.3657], ["F", "8f", 0.1359, 0.0365, 0.1777], ["F", "8f", 0.2014, 0.3572, 0.1729], ["F", "8f", 0.227, 0.4027, 0.9614]], "relaxed_in": "r²SCAN+rVV10", "starting_structure": "a calculated one from the Alexandria database"}, "ground_state": {"method": "r²SCAN+rVV10", "program": "dft", "energy_above_hull_meV_per_atom": 110, "magnetic_order": "none"}, "notes_on_the_results": {"notes": ["Without the coupling, neither edge is a threefold level that lies clear of the other bands, so no split-off energy is given.", "The remaining notes are on the crystal's structure and ground state.", "The crystal's relaxation moved far from the starting structure.", "The crystal's strongest bonds, judged by their lengths, formed chains before its relaxation, and now form a three-dimensional network.", "Started from a learned potential's guess instead, DFT relaxes the crystal into another form, with space group C2/c and 19.93 Å³ per atom, which is 18 meV per atom lower, and which the energy above the hull doesn't count."]}, "run_times": {"this_property": ["r²SCAN single point (26 atoms, 18 k-points): 15 s on 4 vCPUs (AMD EPYC).", "r²SCAN single point (26 atoms, 72 k-points): 13 s on 16 vCPUs (AMD EPYC).", "r²SCAN single point with band energies, 4 runs (26 atoms, 18 k-points): from 9 s (bands at 11 k-points) to 18 s (bands at 55 k-points) on 16 vCPUs (AMD EPYC), summing to 56 s.", "r²SCAN+SOC single point with band energies (26 atoms, 18 k-points, with a search for the band edges over many further k-points): 30 s on 16 vCPUs (AMD EPYC).", "Together these used 27 vCPU-minutes."]}}